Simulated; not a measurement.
{"formula": "SnSb2Te4", "space_group": "Cmcm", "property": "Mössbauer parameters", "of": {"nucleus": "121Sb"}, "method": {"name": "r²SCAN+rVV10", "program": "dft", "known_error": "These runs use's own PAW data, which differ from the ground state's."}, "notes": ["The parameters are for atoms at rest. Velocities are for the γ ray of 37.13 keV. The coupling is eQVzz, for the ground level's tabulated quadrupole moment Q of −543 mb (Stone, IAEA, INDC(NDS)-0833, 2021).", "Spin–orbit coupling is left out, which can move the gradients at and beside Sn, Sb and Te. In our tests it moved some heavy elements' by next to nothing, and Bi's in Bi₂Se₃ by over half."], "caution": "The crystal's structure or ground state is in some doubt; see the notes after the results.", "values": {"sites": {"Sb": {"isomer_shift_mm_per_s": -6.04, "quadrupole_coupling_mm_per_s": -1.11, "Vzz_1e21_V_per_m2": 2.53, "asymmetry": 0.66, "Vzz_axis": "at 46° to its shortest bond (to Te)"}}}, "structure": {"cell": {"a": 4.312, "b": 14.291, "c": 14.945}, "sites": [["Sn", "4c", 0, 0.0838, 0.25], ["Sb", "8f", 0, 0.3579, 0.0585], ["Te", "4a", 0, 0, 0], ["Te", "4c", 0, 0.4431, 0.25], ["Te", "8f", 0, 0.2744, 0.6232]], "relaxed_in": "r²SCAN+rVV10", "starting_structure": "a calculated one from the Alexandria database"}, "ground_state": {"method": "r²SCAN+rVV10", "program": "dft", "energy_above_hull_meV_per_atom": 57, "magnetic_order": "none"}, "notes_on_the_results": {"notes": ["By Löwdin's projections in the DFT code, Sb's valence shell holds 1.91 s and 2.74 p electrons, of which the p orbital along the axis of Vzz holds 0.90 electrons, and the two across it 0.92 each on average. These counts move charge from anions to cations, so they compare only between sites with like neighbours, and to about 0.03 electron. In our tests an imbalance of under 0.2 electron followed the gradient poorly. In a few test crystals an s electron was worth about −19 mm/s of shift, and a p electron +1.", "The isomer shift is against InSb, from the density at the nucleus by a straight line that is fitted to the measured shifts of 16 sites. How well it ranks similar crystals hasn't been tested.", "The remaining notes are on the crystal's structure and ground state.", "Another structure of this formula, one from the Materials Project in space group R-3m, lies 56 meV per atom below the crystal.", "The ground state's bands, in r²SCAN+rVV10, touch or overlap only slightly, and that functional can close a real gap."]}, "run_times": {"this_property": ["r²SCAN+rVV10 single point with electric field gradients (14 atoms, 450 k-points): 92 s on 4 vCPUs (Intel Xeon).", "r²SCAN+rVV10 single point with electric field gradients on a coarser k-mesh as a check (14 atoms, 192 k-points): 1.9 min on 4 vCPUs (Intel Xeon).", "r²SCAN+rVV10 single point (14 atoms, 96 k-points): 37 s on 16 vCPUs (Intel Xeon).", "Together these used 24 vCPU-minutes."]}}